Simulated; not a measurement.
{"formula": "MgIrO4", "space_group": "Pnc2", "property": "dielectric response", "method": {"name": "PBEsol+U (U = 2.5 eV on Ir) perturbation theory, at 0 K", "program": "dft", "known_error": "In our tests of PBEsol on magnetic insulators, nearly all with a U, the electronic permittivity was typically 17% above the measured one (17 crystals, whose mean errors ran from 5 to 40%), and the static one typically 15% off, mostly too high, and at worst by about 43% (19, many measured at room temperature), but no tested crystal had a moment on a 4d or 5d metal."}, "notes": ["HSE06, or a U, can also open a gap in a crystal that is really a metal, and an insulator's response then doesn't apply to it.", "The remaining notes are on the crystal's structure and ground state.", "Without a U, r²SCAN can turn an insulating oxide or halide with moments into a metal.", "The magnetic orders were compared without spin–orbit coupling, which is strong on Ir, and can change which is lowest.", "r²SCAN can give a metal moments that are too large, or that the real one lacks, and can choose the wrong order."], "caution": "Some of these results are doubtful; see the notes after them.", "values": {"static_permittivity": null, "electronic_permittivity": null, "ionic_permittivity": null, "refractive_index": null, "principal_refractive_indices": null, "birefringence": null, "reflectance_below_the_gap": null, "electronic_polarisability_Å3_per_formula_unit": null, "static_permittivity_tensor": null, "electronic_permittivity_tensor": null, "born_charges_e": null, "infrared_active_frequencies_cm-1": null, "permittivity_that_each_adds": null, "other_optical_frequencies_cm-1": null, "highest_polar_longitudinal_frequency_cm-1": null}, "structure": {"cell": {"a": 5.171, "b": 4.481, "c": 5.521}, "sites": [["Mg", "2a", 0, 0, 0], ["Ir", "2b", 0.5, 0, 0.2959], ["O", "4c", 0.1894, 0.2141, 0.2828], ["O", "4c", 0.3434, 0.745, 0.542]], "relaxed_in": "r²SCAN", "starting_structure": "a calculated one from the Alexandria database"}, "ground_state": {"method": "r²SCAN", "program": "dft", "energy_above_hull_meV_per_atom": 53, "magnetic_order": "antiferromagnetic"}, "notes_on_the_results": {"notes": ["No permittivity is given. In r²SCAN the gap is under 0.3 eV, so the crystal was relaxed again in PBEsol+U, with a U of 2.5 eV on Ir. These results are for that crystal, and the structure that is given is the one from which it began. The new cell is 0.3% smaller. In PBEsol+U the crystal has no gap, so it screens a steady field completely.", "The crystal has no gap in r²SCAN, and a separate run found one of 0.64 eV in HSE06. That gap is without spin–orbit coupling, which could narrow or close it.", "The remaining notes are on the crystal's structure and ground state.", "A non-collinear magnetic order, of which none was calculated, is likely to be lower.", "In its magnetic order, a distortion shifts atoms by up to 0.01 Å, which is averaged out in the structure that is given."]}, "run_times": {"this_property": ["PBEsol+U single point, 12 runs (24 atoms, spin-polarised): from 11 s (24 k-points, light settings) to 43 s (36 k-points) on 4 vCPUs (AMD EPYC), summing to 4.4 min.", "PBEsol+U single point (24 atoms, 360 k-points, spin-polarised): 32 s on 16 vCPUs (AMD EPYC).", "PBEsol+U search for the lowest filling of the orbitals, 2 runs (24 atoms, 12 k-points, spin-polarised, light settings): 9 to 19 s each on 4 vCPUs (AMD EPYC).", "PBEsol+U relaxation (24 atoms, 180 k-points, spin-polarised, 6 steps): 40 s on 16 vCPUs (AMD EPYC).", "PBEsol+U single point with band energies, 2 runs (24 atoms, 360 k-points, spin-polarised): 34 s (bands at 31 k-points) and 83 s (bands at 258 k-points) on 16 vCPUs (AMD EPYC).", "Together these used 70 vCPU-minutes."]}}